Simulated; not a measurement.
{"formula": "ZrTi3N4", "space_group": "Pm-3m", "property": "orbital make-up of the electronic states", "method": {"name": "r²SCAN, with Löwdin's projections of the states", "program": "our DFT code", "known_error": "In our tests on 61 crystals, our DFT code and VASP agreed within 0.05 eV on a centre and 1 point on a share nine times in ten, but another choice of orbitals often changes a share by 10 to 60% of itself, and typically moves a centre by 0.1 eV, or by 0.3 for an early metal's d and 0.7 for a metal's p."}, "notes": ["Our DFT code projects the states on free atoms' orbitals, made orthogonal by Löwdin's method, and our own script averages over energy, so counts and shares are approximate.", "A shell's centre is the mean energy of the middle 80% of its filled states, over all its element's atoms, and its marks are the means around their 10% and 90% points. Its count includes its share of the bonds, so a formally empty shell has one too.", "What a shell has below the lowest energy that is counted, as in the 2s bands of N, O and F, is left out, so its count can be short.", "Energies are from the Fermi level, and states are counted down to −12 eV. A shell may have gaps between its marks, so its centre is a mean and needn't be a level. Weight in a distant band can pull a mark far out, and the centre too.", "Densities of states are of both spins, and are converged to about 5%, except beside narrow peaks and in dips. Those at the Fermi level are averaged over about 0.1 eV, so beside a steep edge they take in its tail.", "The rest of the states lies in shells that aren't named, such as most elements' outer s, or in no orbital, as between the atoms. Most metals' empty p shells aren't projected on, so their neighbours' counts and shares take in part of that weight."], "structure": {"cell": {"a": 4.343}, "sites": [["Zr", "1a", 0, 0, 0], ["Ti", "3c", 0, 0.5, 0.5], ["N", "1b", 0.5, 0.5, 0.5], ["N", "3d", 0.5, 0, 0]], "relaxed_in": "r²SCAN", "starting_structure": "an ordered model of a disordered alloy, made by putting other elements into a structure from the Materials Project or the Crystallography Open Database and relaxing it with the learned potential PET-OMat"}, "values": {"filled_shells": {"Zr 4d": {"electrons_per_atom": 2.4, "centre_eV": -4.99, "lower_mark_eV": -7.2, "upper_mark_eV": -0.8}, "Ti 3d": {"electrons_per_atom": 2.5, "centre_eV": -3.71, "lower_mark_eV": -6.5, "upper_mark_eV": -0.3}, "N 2p": {"electrons_per_atom": 4.2, "centre_eV": -5.37, "lower_mark_eV": -7.0, "upper_mark_eV": -3.6}}, "states_at_the_fermi_level_per_eV_per_atom": 0.41, "mean_states_per_eV_per_atom_in_ranges_from_the_fermi_level": {"−1.5 to 0 eV": 0.27, "−0.3 to 0 eV": 0.39, "0 to 0.3 eV": 0.46, "0 to 1.5 eV": 0.72}, "shares_at_the_fermi_level_percent": {"Ti 3d": 76, "N 2p": 13, "Zr 4d": 9, "the rest": 2}, "states_at_the_fermi_level_per_eV_per_atom_of_its_element": {"Zr 4d": 0.31, "Ti 3d": 0.83, "N 2p": 0.11}}, "ground_state": {"method": "r²SCAN", "program": "our DFT code", "energy_above_hull_meV_per_atom": 74, "magnetic_order": "none"}, "notes_on_the_results": {"notes": ["Within 1.5 eV of the Fermi level the density of states, per eV and atom and averaged over about 0.1 eV, is highest (1.14) at the upper end of that range. Within 1.5 eV of the Fermi level it is lowest (0.14) at the lower end of that range."]}, "run_times": {"this_property": ["Our DFT code, r²SCAN single point with density of states (8 atoms, 8×8×8 k-mesh, 15×15×15 k-mesh for the density of states): 10 s on 4 vCPUs (AMD EPYC)."]}}